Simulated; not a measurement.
{"material": "amorphous SiO₂/largely crystalline HfO₂ with an oxide layer of 75% In and 25% Ta", "family": "dipole layers between amorphous silica and largely crystalline hafnia", "design": {"dopant": "Ta", "codopant": "In", "share": 75}, "added_cations_1e14_per_cm2": {"In": 5.44, "Ta": 1.81}, "method": "Learned potentials made this structure. NEP89 quenched the two films, and PET-MAD relaxed them, and then, with every mass set to 25 u, melted the middle of the stack at 5000 K, held it at 3200 K for 4.5 ps, cooled it to 1400 K in 9 ps and then to 100 K, and relaxed it. r²SCAN at 500 eV (PAW, Γ point, dipole correction) then relaxed it for up to 12 steps, towards 0.12 eV/Å. Atoms tagged 0 stayed where the potentials put them, and those tagged 2 moved as one body. The undoped stacks' and crystalline oxides' values were calculated beforehand in the DFT code, with the same PAW files. A threshold shift is the vacuum step of a blank, which is the same stack with a layer of HfO₂, less this stack's.", "check_against_measurements": "This method missed its check: for six elements, differences between mean shifts were 0.32 V off, where 0.25 was allowed and predicting no change gives 0.44. That supports a large change's direction, and not its size. The other quantities are unchecked. No measured shift was compared for In.", "limits": "There is no silicon channel, gate metal or fixed charge, and the layer was put at the interface by hand. The potentials have no explicit long-range electrostatics. PET-MAD's energies favour large dipoles more than r²SCAN's do, so it probably exaggerates differences between layers. The slab's free faces can set its gap. The melt's height is fixed by an assumed volume for each oxide, which the added thickness mostly repeats.", "note": "This is one small glass. Its step scatters from glass to glass by 0.6 to 1.2 V, depending on the layer, so only the mean of many is a prediction. A state's shares are as the DFT code divides it among the atoms, and another division would give other shares.", "zero_of_the_shifts": "The blank only adds HfO₂ to HfO₂, which should shift nothing, yet its vacuum step lies 0.26 ± 0.05 V from that of the stack with no layer, for an unknown cause. So the zero of these shifts is unsure by about that much, and those from the blank were mostly more negative than the measured ones. This layer's mean shift is negative from the blank and positive from the stack with no layer, so the calculation doesn't show which way it moves a threshold.", "threshold_shift_of_all_cells_V": {"mean": -0.159, "standard_error": 0.066, "cells": 127, "mean_from_the_stack_with_no_layer": 0.106}, "r2SCAN": {"vacuum_step_hafnia_less_silica_eV": -0.99, "slab_gap_eV": 2.982, "highest_filled_state_shares": {"O": 0.95, "Si": 0.0, "Hf": 0.0, "Ta": 0.0, "In": 0.04}, "lowest_empty_state_shares": {"O": 0.54, "Si": 0.01, "Hf": 0.07, "Ta": 0.06, "In": 0.32}, "threshold_shift_V": -0.633, "largest_force_left_eV_per_angstrom": 0.271, "dopants": {"In": {"effective_coordination_number": 4.47, "oxygen_bond_angstrom": 2.106, "share_of_its_oxygens_on_Si": 0.18, "share_of_its_oxygens_on_Hf": 0.64}, "Ta": {"effective_coordination_number": 4.52, "oxygen_bond_angstrom": 1.923, "share_of_its_oxygens_on_Si": 0.1, "share_of_its_oxygens_on_Hf": 0.6}}, "Si_O_Si_bridges": 45, "oxygens_on_one_Si": 6, "O_O_bonds": 0}, "structure_from_the_learned_potentials": {"cell_angstrom": [10.5, 10.5, 29.0], "elements": "O Si O Si O O O Si Si Si Si O O O O O O O Si O O O O O O O O Si Si O O O Si Si Si Si O O O O O Si O Si Si O O Si O O O Si Si Si O O Si O O O O O O O O O O Si Si O O Si O O O O Hf O Hf O Hf O O O O O O O Hf O O O O Hf O Hf Hf Hf Hf Hf O O O O O O O O Hf Hf O O O O O O O O Hf Hf O O Hf O Hf O O Hf O Hf O Hf O O Hf O Hf O Hf Hf O Hf O O O Ta In O O O In In O O O O O O Ta O In O In O In O", "tags": "1110001101110111100011001101110100101100111100011110000000010000010000011221121111111212211212212211222212111121112221121222222221121121221211221111111111111111111111", "positions_angstrom": [[5.909, 8.066, 18.04], [3.2, 1.974, 11.943], [6.297, 2.376, 9.806], [8.991, 2.382, 6.294], [5.299, 9.043, 7.193], [9.316, 6.219, 5.208], [0.21, 0.528, 14.218], [8.58, 1.103, 11.588], [4.609, 7.704, 7.776], [1.982, 4.668, 11.56], [6.04, 2.654, 11.386], [1.731, 10.294, 10.038], [9.418, 9.768, 7.555], [10.159, 1.421, 11.912], [6.898, 5.658, 9.564], [2.967, 5.681, 12.386], [4.364, 5.273, 9.321], [3.86, 3.095, 8.081], [1.38, 1.75, 6.653], [6.755, 5.609, 5.2], [2.431, 3.313, 12.368], [4.595, 8.02, 9.373], [10.026, 8.776, 5.207], [5.055, 3.831, 5.941], [5.659, 4.217, 11.398], [8.581, 1.205, 9.966], [8.08, 2.36, 7.647], [4.172, 7.992, 10.961], [9.413, 5.44, 11.574], [2.49, 7.906, 10.857], [10.437, 7.407, 7.405], [3.098, 2.669, 19.836], [5.292, 5.45, 5.874], [2.692, 6.386, 6.225], [2.641, 0.858, 9.288], [8.342, 5.941, 8.833], [5.094, 6.683, 11.394], [9.332, 5.205, 9.904], [0.071, 2.704, 6.566], [8.96, 0.892, 5.589], [2.123, 4.434, 9.926], [0.724, 0.496, 12.735], [0.474, 5.08, 11.891], [1.248, 8.92, 10.666], [9.948, 10.167, 6.057], [8.339, 5.241, 7.393], [8.464, 3.611, 5.374], [7.429, 1.591, 8.917], [8.087, 10.196, 12.129], [0.596, 9.405, 12.14], [4.817, 1.917, 12.232], [4.161, 2.634, 6.559], [5.199, 0.071, 7.708], [8.218, 5.172, 5.774], [0.951, 0.298, 6.054], [2.693, 2.35, 5.887], [10.4, 7.28, 5.774], [2.547, 5.174, 7.318], [3.906, 0.121, 8.686], [10.492, 8.469, 9.755], [8.208, 7.57, 8.674], [5.4, 6.366, 7.241], [3.919, 6.022, 5.19], [6.625, 0.3, 8.415], [1.715, 1.569, 8.216], [3.135, 1.928, 10.352], [4.995, 1.237, 6.582], [9.597, 8.398, 8.405], [3.162, 4.442, 8.645], [3.12, 7.67, 7.119], [1.366, 6.71, 5.373], [5.556, 5.48, 10.38], [0.895, 2.868, 16.329], [1.863, 9.735, 23.805], [1.864, 6.237, 23.81], [0.258, 6.234, 20.206], [4.339, 4.517, 19.534], [1.861, 2.735, 23.806], [10.262, 1.176, 16.02], [8.034, 5.3, 15.632], [1.744, 2.712, 18.332], [0.314, 1.174, 18.105], [0.339, 9.691, 20.148], [5.411, 6.211, 20.2], [8.524, 0.333, 16.597], [4.268, 4.488, 21.796], [5.614, 4.386, 13.996], [9.517, 4.493, 21.795], [3.014, 7.986, 23.381], [5.287, 9.797, 20.196], [8.697, 5.068, 18.074], [9.521, 7.985, 21.796], [0.785, 9.795, 16.371], [3.01, 0.986, 23.378], [6.788, 0.988, 21.993], [2.619, 9.626, 16.973], [0.428, 9.735, 22.276], [5.678, 6.237, 22.28], [4.61, 7.973, 19.563], [1.292, 7.941, 19.661], [9.514, 0.992, 21.793], [1.543, 4.488, 21.991], [9.554, 9.739, 23.744], [9.552, 2.74, 23.746], [0.863, 7.566, 17.831], [9.556, 6.237, 23.752], [7.43, 2.212, 12.175], [5.9, 0.84, 18.042], [4.414, 1.071, 19.572], [9.76, 4.457, 19.682], [6.792, 4.489, 21.99], [2.933, 9.206, 19.032], [3.138, 4.314, 17.893], [8.535, 2.67, 19.222], [4.264, 0.987, 21.796], [7.115, 6.237, 23.809], [4.305, 9.738, 23.754], [9.081, 2.892, 15.326], [7.562, 3.907, 14.337], [8.259, 0.988, 23.378], [8.292, 8.037, 17.288], [4.305, 6.235, 23.749], [8.264, 7.986, 23.38], [1.548, 7.987, 21.99], [3.01, 4.485, 23.38], [7.112, 2.739, 23.807], [6.795, 7.986, 21.992], [5.674, 2.738, 22.28], [7.114, 9.736, 23.806], [9.573, 0.868, 19.646], [5.567, 2.754, 19.977], [5.676, 9.736, 22.281], [0.379, 2.764, 20.129], [8.08, 10.209, 19.091], [0.425, 2.738, 22.277], [6.407, 2.695, 15.96], [8.262, 4.488, 23.379], [1.539, 0.986, 21.989], [2.306, 6.058, 17.073], [0.427, 6.238, 22.28], [5.854, 4.718, 18.113], [9.927, 4.45, 16.443], [4.27, 7.993, 21.799], [4.302, 2.737, 23.748], [6.15, 9.857, 15.727], [4.215, 5.604, 13.865], [5.031, 1.203, 16.094], [3.251, 1.114, 17.738], [0.633, 4.493, 18.191], [0.528, 5.975, 15.874], [4.867, 9.194, 14.114], [7.066, 6.294, 17.407], [5.024, 7.189, 14.26], [3.005, 6.588, 19.2], [2.315, 0.802, 12.622], [8.89, 8.366, 14.712], [8.526, 4.624, 12.691], [3.196, 5.327, 15.351], [7.288, 9.688, 17.415], [3.174, 7.792, 16.55], [6.863, 2.862, 18.057], [9.047, 6.986, 11.649], [9.083, 8.574, 12.795], [4.501, 9.14, 12.047], [10.126, 7.977, 16.182], [3.598, 10.423, 15.282]]}, "structure_after_r2SCAN": {"cell_angstrom": [10.5, 10.5, 29.0], "elements": "O Si O Si O O O Si Si Si Si O O O O O O O Si O O O O O O O O Si Si O O O Si Si Si Si O O O O O Si O Si Si O O Si O O O Si Si Si O O Si O O O O O O O O O O Si Si O O Si O O O O Hf O Hf O Hf O O O O O O O Hf O O O O Hf O Hf Hf Hf Hf Hf O O O O O O O O Hf Hf O O O O O O O O Hf Hf O O Hf O Hf O O Hf O Hf O Hf O O Hf O Hf O Hf Hf O Hf O O O Ta In O O O In In O O O O O O Ta O In O In O In O", "tags": "1110001101110111100011001101110100101100111100011110000000010000010000011221121111111212211212212211222212111121112221121222222221121121221211221111111111111111111111", "positions_angstrom": [[6.38, 8.009, 17.722], [3.281, 1.942, 11.964], [6.34, 2.4, 9.81], [8.991, 2.382, 6.294], [5.299, 9.043, 7.193], [9.316, 6.219, 5.208], [0.001, 0.406, 13.971], [8.673, 1.115, 11.513], [4.609, 7.704, 7.776], [2.096, 4.649, 11.558], [6.091, 2.624, 11.4], [1.763, 10.28, 10.036], [9.418, 9.768, 7.555], [10.274, 1.436, 11.722], [6.944, 5.557, 9.574], [3.09, 5.727, 12.244], [4.375, 5.287, 9.275], [3.86, 3.095, 8.081], [1.38, 1.75, 6.653], [6.755, 5.609, 5.2], [2.65, 3.348, 12.404], [4.645, 7.987, 9.382], [10.026, 8.776, 5.207], [5.055, 3.831, 5.941], [5.56, 4.174, 11.377], [8.609, 1.182, 9.902], [8.08, 2.36, 7.647], [4.167, 7.914, 10.964], [9.566, 5.464, 11.497], [2.501, 7.836, 10.726], [10.437, 7.407, 7.405], [3.608, 2.713, 19.467], [5.292, 5.45, 5.874], [2.692, 6.386, 6.225], [2.646, 0.864, 9.29], [8.342, 5.941, 8.833], [5.183, 6.622, 11.359], [9.43, 5.275, 9.835], [0.071, 2.704, 6.566], [8.96, 0.892, 5.589], [2.161, 4.38, 9.925], [0.755, 0.455, 12.589], [0.569, 4.958, 11.882], [1.284, 8.876, 10.608], [9.948, 10.167, 6.057], [8.339, 5.241, 7.393], [8.464, 3.611, 5.374], [7.434, 1.588, 8.903], [8.189, 10.215, 12.076], [0.675, 9.358, 12.077], [4.902, 1.82, 12.205], [4.161, 2.634, 6.559], [5.199, 0.071, 7.708], [8.218, 5.172, 5.774], [0.951, 0.298, 6.054], [2.693, 2.35, 5.887], [10.4, 7.28, 5.774], [2.547, 5.174, 7.318], [3.906, 0.121, 8.686], [10.508, 8.493, 9.715], [8.208, 7.57, 8.674], [5.4, 6.366, 7.241], [3.919, 6.022, 5.19], [6.625, 0.3, 8.415], [1.715, 1.569, 8.216], [3.149, 1.908, 10.375], [4.995, 1.237, 6.582], [9.597, 8.398, 8.405], [3.162, 4.442, 8.645], [3.12, 7.67, 7.119], [1.366, 6.71, 5.373], [5.57, 5.42, 10.319], [1.316, 2.874, 15.997], [2.378, 9.73, 23.45], [2.379, 6.233, 23.454], [0.8, 6.243, 19.833], [4.838, 4.511, 19.157], [2.376, 2.73, 23.45], [10.6, 1.21, 15.764], [8.416, 5.253, 15.407], [2.234, 2.724, 17.969], [0.862, 1.1, 17.775], [0.846, 9.689, 19.798], [5.904, 6.199, 19.852], [8.92, 0.331, 16.398], [4.783, 4.483, 21.44], [5.887, 4.144, 13.851], [10.032, 4.488, 21.439], [3.528, 7.981, 23.025], [5.813, 9.785, 19.844], [9.2, 5.139, 17.797], [10.036, 7.98, 21.441], [1.186, 9.849, 15.881], [3.525, 0.981, 23.022], [7.304, 0.983, 21.637], [2.927, 9.664, 16.741], [0.942, 9.731, 21.92], [6.193, 6.232, 21.924], [5.105, 7.967, 19.257], [1.802, 7.951, 19.341], [10.029, 0.987, 21.438], [2.058, 4.483, 21.636], [10.069, 9.735, 23.388], [10.067, 2.735, 23.39], [1.519, 7.816, 17.426], [10.071, 6.232, 23.396], [7.522, 2.214, 12.133], [6.334, 0.833, 17.761], [4.869, 1.046, 19.245], [10.276, 4.466, 19.336], [7.308, 4.484, 21.634], [3.445, 9.243, 18.762], [3.608, 4.362, 17.519], [9.098, 2.67, 18.8], [4.779, 0.982, 21.44], [7.63, 6.232, 23.453], [4.82, 9.733, 23.398], [9.482, 2.904, 15.079], [7.855, 3.828, 14.182], [8.774, 0.983, 23.022], [8.835, 8.073, 17.242], [4.82, 6.23, 23.393], [8.779, 7.982, 23.024], [2.063, 7.982, 21.634], [3.525, 4.48, 23.024], [7.626, 2.734, 23.451], [7.31, 7.981, 21.636], [6.189, 2.734, 21.924], [7.629, 9.731, 23.451], [10.083, 0.864, 19.312], [6.069, 2.735, 19.652], [6.191, 9.731, 21.925], [0.893, 2.754, 19.774], [8.508, 10.267, 18.9], [0.94, 2.733, 21.921], [6.872, 2.596, 15.699], [8.777, 4.483, 23.024], [2.054, 0.982, 21.633], [2.817, 6.126, 16.676], [0.942, 6.233, 21.924], [6.354, 4.68, 17.787], [10.37, 4.489, 16.132], [4.785, 7.988, 21.443], [4.816, 2.732, 23.392], [6.529, 9.737, 15.586], [4.643, 5.471, 13.477], [5.496, 1.114, 15.782], [3.673, 1.099, 17.442], [1.114, 4.501, 17.839], [0.973, 6.051, 15.623], [4.991, 8.813, 14.29], [7.559, 6.302, 17.097], [5.627, 6.914, 14.026], [3.508, 6.628, 18.798], [2.33, 0.83, 12.651], [9.032, 8.012, 14.641], [8.589, 4.615, 12.472], [3.595, 5.378, 14.978], [7.723, 9.653, 17.249], [3.712, 7.92, 16.048], [7.342, 2.815, 17.768], [9.365, 7.027, 11.649], [9.138, 8.612, 12.797], [4.436, 8.926, 12.177], [10.522, 8.045, 15.924], [3.948, 10.449, 15.082]]}, "run_times": ["melt and quench of 2 cells with the learned potential PET-MAD, 64 runs (166 atoms): 2,047 to 6,101 s each on 4 vCPUs (AMD EPYC, Intel Xeon).", "r²SCAN relaxation, 128 runs (166 atoms): 127 to 1,337 s each on 16 vCPUs (AMD EPYC, Intel Xeon).", "HSE06 single point, 4 runs (166 atoms): 655 to 1,292 s each on 16 vCPUs (AMD EPYC, Intel Xeon)."]}